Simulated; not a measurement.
{"series": "Wet etching by water, with 3 further water molecules: Si–H, with H or OH on the centre", "what_changes": "the number of OH groups on the centre", "about": "These values are gathered from the members' own records, and the series may have further members that aren't given here. A pair of members is compared in the methods that have both. The methods disagree on it if two put it in opposite orders, each by more than any stated margin, and it's otherwise too close to tell if one is within that margin. Signs are counted likewise. A percentage is null where the mean size is within the margin. Agreement between methods doesn't show that they're right.", "quantities": [{"quantity": "the free-energy barrier at 25 °C, in kJ/mol, as the largest rise from the separate reactants, their complex or an intermediate", "methods_and_checks": ["Each cluster is a free molecule, whose name gives the bond that breaks after a dash, or as atoms 1 and 2 of its SMILES, and one step's rate isn't a film's etch rate. The functionals' values are def2-TZVPD single points by PySCF 2.15.1, in SMD water unless another continuum is named, on B3LYP-D4's structures, which a learned potential proposed, and with B3LYP-D4's vibrations. Any CCSD(T) is Psi4 1.11's DLPNO, with MP2's correction to the basis limit and ωB97M-V's solvation. The separate reactants are the cluster alone, and the etchant with its waters, each at 1 mol/L but for water, which is pure. Every method's barrier is along the path whose top is the lowest found by ωB97M-V, though it may start from a minimum beside that path, and every method's highest free energy is on that same path, which needn't be the lowest by the other methods. These calculations missed their check against measurements. ωB97M-V's barriers are 13 kJ/mol (17%) off on average for molecules in water, and order 49 of 53 clearly different pairs rightly, but its differences are about as far off as the measured ones are large. Against films' etch rates it's 27 kJ/mol (30%) off for Si, Ge and their compounds, and 44 (54%) too low for metals' oxides. It orders only 24 of 35 clear pairs of films rightly, and wrongly makes nitride faster than silica in dilute HF, and Ge slower than Si in H₂O₂."], "members": [{"member": "SiH₃–H", "note": "Direct.", "ωB97M-V": 130.1, "PBE0-D3(BJ)": 117.8, "r²SCAN-D4": 110.5, "LC-ωPBE-D3(BJ)": 126.4, "CCSD(T)": 144.6, "ωB97M-V in C-PCM": 137.9}, {"member": "SiH₂(OH)–H", "note": "Associative.", "ωB97M-V": 108.4, "PBE0-D3(BJ)": 94.5, "r²SCAN-D4": 81.3, "LC-ωPBE-D3(BJ)": 108.6, "CCSD(T)": 116.7, "ωB97M-V in C-PCM": 110.3}, {"member": "SiH(OH)₂–H", "note": "Associative.", "ωB97M-V": 103.5, "PBE0-D3(BJ)": 91.0, "r²SCAN-D4": 77.4, "LC-ωPBE-D3(BJ)": 103.3, "CCSD(T)": 111.7, "ωB97M-V in C-PCM": 106.4}, {"member": "Si(OH)₃–H", "note": "Associative.", "ωB97M-V": 105.9, "PBE0-D3(BJ)": 94.7, "r²SCAN-D4": 80.7, "LC-ωPBE-D3(BJ)": 105.9, "CCSD(T)": 114.4, "ωB97M-V in C-PCM": 109.5}], "agreement": {"margin": 4.0, "all methods": {"on_each_member's_sign": {"agree": 4, "disagree": 0}, "on_each_pair's_order": {"agree": 3, "disagree": 0, "too_close_to_tell": 3}}, "PBE0-D3(BJ) against ωB97M-V": {"on_each_member's_sign": {"agree": 4, "disagree": 0}, "on_each_pair's_order": {"agree": 3, "disagree": 0, "too_close_to_tell": 3}, "mean_difference": -12.5, "mean_absolute_difference_as_percent_of_the_mean_size": 11.1, "mean_absolute_difference_in_changes_between_members_as_percent_of_their_mean_size": 10.1}, "r²SCAN-D4 against ωB97M-V": {"on_each_member's_sign": {"agree": 4, "disagree": 0}, "on_each_pair's_order": {"agree": 3, "disagree": 0, "too_close_to_tell": 3}, "mean_difference": -24.5, "mean_absolute_difference_as_percent_of_the_mean_size": 21.9, "mean_absolute_difference_in_changes_between_members_as_percent_of_their_mean_size": 28.4}, "LC-ωPBE-D3(BJ) against ωB97M-V": {"on_each_member's_sign": {"agree": 4, "disagree": 0}, "on_each_pair's_order": {"agree": 4, "disagree": 0, "too_close_to_tell": 2}, "mean_difference": -0.925, "mean_absolute_difference_as_percent_of_the_mean_size": 0.9, "mean_absolute_difference_in_changes_between_members_as_percent_of_their_mean_size": 14.5}, "CCSD(T) against ωB97M-V": {"on_each_member's_sign": {"agree": 4, "disagree": 0}, "on_each_pair's_order": {"agree": 4, "disagree": 0, "too_close_to_tell": 2}, "mean_difference": 9.88, "mean_absolute_difference_as_percent_of_the_mean_size": 8.8, "mean_absolute_difference_in_changes_between_members_as_percent_of_their_mean_size": 23.2}, "ωB97M-V in C-PCM against ωB97M-V": {"on_each_member's_sign": {"agree": 4, "disagree": 0}, "on_each_pair's_order": {"agree": 3, "disagree": 0, "too_close_to_tell": 3}, "mean_difference": 4.05, "mean_absolute_difference_as_percent_of_the_mean_size": 3.6, "mean_absolute_difference_in_changes_between_members_as_percent_of_their_mean_size": 22.4}}}, {"quantity": "the path's highest free energy above the separate reactants at 25 °C, in kJ/mol", "methods_and_checks": ["Each cluster is a free molecule, whose name gives the bond that breaks after a dash, or as atoms 1 and 2 of its SMILES, and one step's rate isn't a film's etch rate. The functionals' values are def2-TZVPD single points by PySCF 2.15.1, in SMD water unless another continuum is named, on B3LYP-D4's structures, which a learned potential proposed, and with B3LYP-D4's vibrations. Any CCSD(T) is Psi4 1.11's DLPNO, with MP2's correction to the basis limit and ωB97M-V's solvation. The separate reactants are the cluster alone, and the etchant with its waters, each at 1 mol/L but for water, which is pure. Every method's barrier is along the path whose top is the lowest found by ωB97M-V, though it may start from a minimum beside that path, and every method's highest free energy is on that same path, which needn't be the lowest by the other methods. These calculations missed their check against measurements. ωB97M-V's barriers are 13 kJ/mol (17%) off on average for molecules in water, and order 49 of 53 clearly different pairs rightly, but its differences are about as far off as the measured ones are large. Against films' etch rates it's 27 kJ/mol (30%) off for Si, Ge and their compounds, and 44 (54%) too low for metals' oxides. It orders only 24 of 35 clear pairs of films rightly, and wrongly makes nitride faster than silica in dilute HF, and Ge slower than Si in H₂O₂."], "members": [{"member": "SiH₃–H", "ωB97M-V": 130.1, "PBE0-D3(BJ)": 117.8, "r²SCAN-D4": 110.5, "LC-ωPBE-D3(BJ)": 126.4, "CCSD(T)": 144.6, "ωB97M-V in C-PCM": 137.9}, {"member": "SiH₂(OH)–H", "ωB97M-V": 108.4, "PBE0-D3(BJ)": 94.5, "r²SCAN-D4": 81.3, "LC-ωPBE-D3(BJ)": 108.6, "CCSD(T)": 116.7, "ωB97M-V in C-PCM": 110.3}, {"member": "SiH(OH)₂–H", "ωB97M-V": 103.5, "PBE0-D3(BJ)": 91.0, "r²SCAN-D4": 77.4, "LC-ωPBE-D3(BJ)": 103.3, "CCSD(T)": 111.7, "ωB97M-V in C-PCM": 106.4}, {"member": "Si(OH)₃–H", "ωB97M-V": 105.9, "PBE0-D3(BJ)": 94.7, "r²SCAN-D4": 80.7, "LC-ωPBE-D3(BJ)": 105.9, "CCSD(T)": 114.4, "ωB97M-V in C-PCM": 109.5}], "agreement": {"margin": 4.0, "all methods": {"on_each_member's_sign": {"agree": 4, "disagree": 0}, "on_each_pair's_order": {"agree": 3, "disagree": 0, "too_close_to_tell": 3}}, "PBE0-D3(BJ) against ωB97M-V": {"on_each_member's_sign": {"agree": 4, "disagree": 0}, "on_each_pair's_order": {"agree": 3, "disagree": 0, "too_close_to_tell": 3}, "mean_difference": -12.5, "mean_absolute_difference_as_percent_of_the_mean_size": 11.1, "mean_absolute_difference_in_changes_between_members_as_percent_of_their_mean_size": 10.1}, "r²SCAN-D4 against ωB97M-V": {"on_each_member's_sign": {"agree": 4, "disagree": 0}, "on_each_pair's_order": {"agree": 3, "disagree": 0, "too_close_to_tell": 3}, "mean_difference": -24.5, "mean_absolute_difference_as_percent_of_the_mean_size": 21.9, "mean_absolute_difference_in_changes_between_members_as_percent_of_their_mean_size": 28.4}, "LC-ωPBE-D3(BJ) against ωB97M-V": {"on_each_member's_sign": {"agree": 4, "disagree": 0}, "on_each_pair's_order": {"agree": 4, "disagree": 0, "too_close_to_tell": 2}, "mean_difference": -0.925, "mean_absolute_difference_as_percent_of_the_mean_size": 0.9, "mean_absolute_difference_in_changes_between_members_as_percent_of_their_mean_size": 14.5}, "CCSD(T) against ωB97M-V": {"on_each_member's_sign": {"agree": 4, "disagree": 0}, "on_each_pair's_order": {"agree": 4, "disagree": 0, "too_close_to_tell": 2}, "mean_difference": 9.88, "mean_absolute_difference_as_percent_of_the_mean_size": 8.8, "mean_absolute_difference_in_changes_between_members_as_percent_of_their_mean_size": 23.2}, "ωB97M-V in C-PCM against ωB97M-V": {"on_each_member's_sign": {"agree": 4, "disagree": 0}, "on_each_pair's_order": {"agree": 3, "disagree": 0, "too_close_to_tell": 3}, "mean_difference": 4.05, "mean_absolute_difference_as_percent_of_the_mean_size": 3.6, "mean_absolute_difference_in_changes_between_members_as_percent_of_their_mean_size": 22.4}}}, {"quantity": "the free energy of the whole reaction with the neutral reagent, between separate molecules with no explicit water at 25 °C, in kJ/mol", "methods_and_checks": ["Each cluster is a free molecule, whose name gives the bond that breaks after a dash, or as atoms 1 and 2 of its SMILES, and one step's rate isn't a film's etch rate. The functionals' values are def2-TZVPD single points by PySCF 2.15.1, in SMD water unless another continuum is named, on B3LYP-D4's structures, which a learned potential proposed, and with B3LYP-D4's vibrations. Any CCSD(T) is Psi4 1.11's DLPNO, with MP2's correction to the basis limit and ωB97M-V's solvation. The separate reactants are the cluster alone, and the etchant with its waters, each at 1 mol/L but for water, which is pure.", "Against eight measured equilibria, ωB97M-V's net reactions are 28 kJ/mol (109%) too favourable for the four in which HF replaces a borate's OH, and 6 (47%) off on average for the rest."], "members": [{"member": "SiH₃–H", "ωB97M-V": -55.1, "PBE0-D3(BJ)": -47.9, "r²SCAN-D4": -58.9, "LC-ωPBE-D3(BJ)": -51.0, "CCSD(T)": -54.7, "ωB97M-V in C-PCM": -62.5}, {"member": "SiH₂(OH)–H", "ωB97M-V": -84.2, "PBE0-D3(BJ)": -76.9, "r²SCAN-D4": -89.0, "LC-ωPBE-D3(BJ)": -79.7, "CCSD(T)": -83.3, "ωB97M-V in C-PCM": -91.5}, {"member": "SiH(OH)₂–H", "ωB97M-V": -91.4, "PBE0-D3(BJ)": -84.3, "r²SCAN-D4": -97.1, "LC-ωPBE-D3(BJ)": -87.0, "CCSD(T)": -90.5, "ωB97M-V in C-PCM": -99.0}, {"member": "Si(OH)₃–H", "ωB97M-V": -88.4, "PBE0-D3(BJ)": -81.8, "r²SCAN-D4": -95.5, "LC-ωPBE-D3(BJ)": -84.6, "CCSD(T)": -87.6, "ωB97M-V in C-PCM": -95.7}], "agreement": {"margin": 4.0, "all methods": {"on_each_member's_sign": {"agree": 4, "disagree": 0}, "on_each_pair's_order": {"agree": 5, "disagree": 0, "too_close_to_tell": 1}}, "PBE0-D3(BJ) against ωB97M-V": {"on_each_member's_sign": {"agree": 4, "disagree": 0}, "on_each_pair's_order": {"agree": 5, "disagree": 0, "too_close_to_tell": 1}, "mean_difference": 7.05, "mean_absolute_difference_as_percent_of_the_mean_size": 8.8, "mean_absolute_difference_in_changes_between_members_as_percent_of_their_mean_size": 1.9}, "r²SCAN-D4 against ωB97M-V": {"on_each_member's_sign": {"agree": 4, "disagree": 0}, "on_each_pair's_order": {"agree": 5, "disagree": 0, "too_close_to_tell": 1}, "mean_difference": -5.35, "mean_absolute_difference_as_percent_of_the_mean_size": 6.7, "mean_absolute_difference_in_changes_between_members_as_percent_of_their_mean_size": 9.5}, "LC-ωPBE-D3(BJ) against ωB97M-V": {"on_each_member's_sign": {"agree": 4, "disagree": 0}, "on_each_pair's_order": {"agree": 5, "disagree": 0, "too_close_to_tell": 1}, "mean_difference": 4.2, "mean_absolute_difference_as_percent_of_the_mean_size": 5.3, "mean_absolute_difference_in_changes_between_members_as_percent_of_their_mean_size": 2.1}, "CCSD(T) against ωB97M-V": {"on_each_member's_sign": {"agree": 4, "disagree": 0}, "on_each_pair's_order": {"agree": 5, "disagree": 0, "too_close_to_tell": 1}, "mean_difference": 0.75, "mean_absolute_difference_as_percent_of_the_mean_size": 0.9, "mean_absolute_difference_in_changes_between_members_as_percent_of_their_mean_size": 1.4}, "ωB97M-V in C-PCM against ωB97M-V": {"on_each_member's_sign": {"agree": 4, "disagree": 0}, "on_each_pair's_order": {"agree": 5, "disagree": 0, "too_close_to_tell": 1}, "mean_difference": -7.4, "mean_absolute_difference_as_percent_of_the_mean_size": 9.3, "mean_absolute_difference_in_changes_between_members_as_percent_of_their_mean_size": 0.9}}}]}